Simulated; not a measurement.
{"formula": "TiSi", "space_group": "Pnma", "property": "dilute substitutional solute", "of": {"solute": "Pt"}, "method": {"name": "r²SCAN supercell, relaxed in a fixed cell and corrected for its strain", "program": "dft", "known_error": "In pure non-magnetic metals, plain r²SCAN missed 22 measured heats of solution by 0.13 eV on average and up to 0.5, 32 changes of volume by 0.6 Å³ and up to 3.8, with transition metals' the worst, and 18 bindings with a vacancy by 0.07 eV and up to 0.2, and all three heats at saturation were 0.3 to 0.7 eV too high; no compound was checked."}, "notes": ["One atom of Pt took the place of one of Si or Ti in a supercell of 64 atoms that repeats every 10.0 Å, and the atoms were relaxed in the fixed cell. Each of two unlike sites was calculated.", "No site between the atoms was calculated. Each relaxation kept its starting symmetry, so a lower form with less would have been missed. Zero-point motion and the entropy of vibrations are left out."], "structure": {"cell": {"a": 6.508, "b": 3.631, "c": 4.99}, "sites": [["Ti", "4c", 0.1759, 0.25, 0.1284], ["Si", "4c", 0.044, 0.25, 0.6448]], "relaxed_in": "r²SCAN", "starting_structure": "a calculated one from the Materials Project"}, "values": {"replaces": "Si", "heat_of_solution_from_its_element_eV": -0.2, "chemical_potential_of_the_replaced_atom_for_that_heat_from_its_element_eV": -0.59, "heat_of_solution_at_saturation_eV": 1.41, "change_of_volume_Å3_per_solute_atom": 7.2}, "ground_state": {"method": "r²SCAN", "program": "dft", "energy_above_hull_meV_per_atom": 0, "magnetic_order": "none"}, "notes_on_the_results": {"notes": ["Its heat of solution on Si is −0.20 eV, counted from fcc Pt (space group Fm-3m), so dissolving it gives off heat. That is for the growth of the host that favours the solute most, with a chemical potential, counted from the element at 0 K, of −0.59 eV for Si, in equilibrium with solid Ti₅Si₄ from the Materials Project. It would be 0.41 eV on Ti, in the growth that favours each. At saturation the heat on Si is 1.41 eV, with chemical potentials, counted from the elements at 0 K, of −1.61 eV for Pt and −0.59 eV for Si, in equilibrium with solid Ti₅Si₄ from the Materials Project and solid TiPtSi from the Materials Project. The higher that is, the less dissolves.", "Relaxing moves the nearest atoms: 2 Si by under 0.01 Å on average; 7 Ti by 0.05 Å outwards on average. By the cell's stress and the host's bulk modulus, each atom of Pt would swell the crystal by 7.2 Å³, or 49% of a mean atom's volume. For the fixed cell's strain, 0.02 eV has been taken off its energy there. The Pt has next to no moment."]}, "run_times": {"this_property": ["Choice of a supercell: 2 s on 16 vCPUs (Intel Xeon).", "r²SCAN single point, 3 runs (8 atoms, 1,152 k-points): 18 to 19 s each on 4 vCPUs (AMD EPYC), summing to 55 s.", "r²SCAN single point, 4 runs (64 atoms): from 72 s (3×3×3 k-mesh, spin-polarised) to 2.3 min (144 k-points) on 16 vCPUs (AMD EPYC), summing to 6.7 min.", "r²SCAN relaxation in a fixed cell, 4 runs (64 atoms, 3×3×3 k-mesh): from 43 s to 48 s (both of those: 4 steps) on 16 vCPUs (AMD EPYC), summing to 3.0 min.", "Together these used 2.6 vCPU-hours.", "Its runs, timed or not, include those on the perfect crystal, but not any shared ones behind its elements' energies and its competing phases."]}}